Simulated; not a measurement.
{"formula": "Ca2Ti6O11N2", "space_group": "Cm", "property": "orbital make-up of the electronic states", "method": {"name": "r²SCAN, with Löwdin's projections of the states", "program": "our DFT code", "known_error": "In our tests on 61 crystals, our DFT code and VASP agreed within 0.05 eV on a centre and 1 point on a share nine times in ten, but another choice of orbitals often changes a share by 10 to 60% of itself, and typically moves a centre by 0.1 eV, or by 0.3 for an early metal's d and 0.7 for a metal's p."}, "notes": ["Our DFT code projects the states on free atoms' orbitals, made orthogonal by Löwdin's method, and our own script averages over energy, so counts and shares are approximate.", "A shell's centre is the mean energy of the middle 80% of its filled states, over all its element's atoms, and its marks are the means around their 10% and 90% points. Its count includes its share of the bonds, so a formally empty shell has one too.", "What a shell has below the lowest energy that is counted, as in the 2s bands of N, O and F, is left out, so its count can be short.", "Energies are from the valence-band top, and states are counted down to −12 eV. A shell may have gaps between its marks, so its centre is a mean and needn't be a level. Weight in a distant band can pull a mark far out, and the centre too.", "The shares of the highest filled and the lowest empty state are means over any states that are degenerate with them. Those within 0.3 eV can differ, since a flatter band nearby can outweigh that state.", "The rest of the states lies in shells that aren't named, such as most elements' outer s, or in no orbital, as between the atoms. Most metals' empty p shells aren't projected on, so their neighbours' counts and shares take in part of that weight.", "The empty d shell of Ca is projected on for the shares, and not for the counts.", "The d shell of Ca is wide enough to take in part of the neighbours' states, so its weight in the filled states can be too high.", "The remaining notes are on the crystal's structure and ground state.", "The gap in r²SCAN is typically 20 to 30% too narrow, by our tests."], "caution": "The crystal's structure or ground state is in some doubt; see the notes after the results.", "structure": {"cell": {"a": 14.866, "b": 3.724, "c": 9.449, "beta": 99.84}, "sites": [["Ca", "2a", 0, 0, 0], ["Ca", "2a", 0.0845, 0, 0.5439], ["Ti", "2a", 0.3082, 0, 0.0567], ["Ti", "2a", 0.3652, 0, 0.3818], ["Ti", "2a", 0.4203, 0, 0.7233], ["Ti", "2a", 0.6567, 0, 0.8847], ["Ti", "2a", 0.6896, 0, 0.2466], ["Ti", "2a", 0.7723, 0, 0.5852], ["O", "2a", 0.1827, 0, 0.925], ["O", "2a", 0.2325, 0, 0.242], ["O", "2a", 0.28, 0, 0.5523], ["O", "2a", 0.3824, 0, 0.9298], ["O", "2a", 0.4084, 0, 0.2163], ["O", "2a", 0.4658, 0, 0.5273], ["O", "2a", 0.5949, 0, 0.103], ["O", "2a", 0.6438, 0, 0.4112], ["O", "2a", 0.6786, 0, 0.6941], ["O", "2a", 0.7757, 0, 0.0641], ["O", "2a", 0.8292, 0, 0.3935], ["N", "2a", 0.5352, 0, 0.8248], ["N", "2a", 0.8809, 0, 0.714]], "relaxed_in": "r²SCAN", "starting_structure": "a calculated one from the Alexandria database"}, "values": {"filled_shells": {"Ti 3d": {"electrons_per_atom": 2.0, "centre_eV": -3.26, "lower_mark_eV": -4.9, "upper_mark_eV": -1.1}, "O 2p": {"electrons_per_atom": 5.0, "centre_eV": -2.91, "lower_mark_eV": -4.8, "upper_mark_eV": -1.3}, "N 2p": {"electrons_per_atom": 4.1, "centre_eV": -1.41, "lower_mark_eV": -3.4, "upper_mark_eV": -0.1}}, "shares_within_0.3_eV_of_the_valence_band_top_percent": {"N 2p": 53, "O 2p": 28, "Ti 3d": 15, "Ca 3d": 2, "the rest": 3}, "shares_within_0.3_eV_of_the_conduction_band_bottom_percent": {"Ti 3d": 91, "O 2p": 5, "Ca 3d": 1, "N 2p": 1, "the rest": 1}, "shares_of_the_highest_filled_state_percent": {"N 2p": 54, "O 2p": 29, "Ti 3d": 12, "Ca 3d": 1, "the rest": 4}, "shares_of_the_lowest_empty_state_percent": {"Ti 3d": 92, "O 2p": 4, "N 2p": 2, "Ca 3d": 1, "the rest": 1}}, "ground_state": {"method": "r²SCAN", "program": "our DFT code", "energy_above_hull_meV_per_atom": 82, "magnetic_order": "none"}, "notes_on_the_results": {"notes": ["The remaining notes are on the crystal's structure and ground state.", "Another structure of this formula, one from the Materials Project in space group Cm too but with its atoms arranged differently, lies 13 meV per atom below the crystal."]}, "run_times": {"this_property": ["Our DFT code, r²SCAN single point with density of states, 2 runs (21 atoms, 147 k-points, 1,350-point k-mesh for the density of states): 70 s to 3.2 min each on 16 vCPUs.", "Of these, the runs added for the analysis of the shells (methods run: r²SCAN) used 19 vCPU-minutes.", "Of these, the runs added for the analysis of the band edges (methods run: r²SCAN) used 52 vCPU-minutes.", "A calculation may also rest on runs that weren't added for it."]}}